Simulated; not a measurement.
{"formula": "CaMg5Au6", "space_group": "P2/m", "property": "optical response and colour of a metal", "method": {"name": "r²SCAN", "program": "dft", "known_error": "In our tests on 21 metals, its reflectance near 633 nm missed the measured one by 4 percentage points in the median, but by 19 to 28 in copper, TiN and AuAl₂, and in an earlier test by 38 in VN."}, "notes": ["The spectrum is that of independent particles, without local fields or spin–orbit coupling. The free electrons' damping isn't calculated, but taken as 0.1 eV. The transitions between bands are smeared by 0.1 eV, and their lifetimes, which would smooth peaks and dips, are left out.", "A reflectance is a flat surface's at normal incidence, and the colour is that of its mirror reflection in daylight. They and ε are means over polarisations. The film is free-standing and has that mean ε, and the sunlight is AM1.5G. The sphere is far smaller than the wavelength, and a value for a range is a mean over photon energy.", "r²SCAN puts the filled d bands of Au too high, so any transitions from them begin too low, in a true metal by some tenths of an eV.", "The lowest plasmon is taken as the first energy at which ε₁ rises through zero with an ε₂ under 2, or under 5 if that zero is sharp."], "structure": {"cell": {"a": 4.715, "b": 6.676, "c": 7.434, "beta": 107.91}, "sites": [["Ca", "1a", 0, 0, 0], ["Mg", "1b", 0, 0.5, 0], ["Mg", "2m", 0.3329, 0, 0.6625], ["Mg", "2n", 0.3394, 0.5, 0.6754], ["Au", "2j", 0.5, 0.2666, 0], ["Au", "4o", 0.1724, 0.2629, 0.3486]], "relaxed_in": "r²SCAN", "starting_structure": "a calculated one from the Alexandria database"}, "values": {"unscreened_plasma_energy_of_free_electrons_eV": 7.23, "least_unscreened_plasma_energy_over_polarisations_eV": 7.14, "polarisation_of_plasmon_and_onset": "none, as they are those of the mean ε", "lowest_plasmon_eV": null, "interband_onset_eV": null, "reflectance_percent": {"450 nm": 85, "550 nm": 85, "633 nm": 86, "650 nm": 85}, "permittivity_at_633_nm": {"ε1": -25, "ε2": 11}, "interband_ε2": {"0.5 eV": 82, "0.75 eV": 56, "1 eV": 47, "1.25 eV": 28, "1.5 eV": 21, "2 eV": 9.9, "3 eV": 2.6, "5 eV": 3.4}, "plasmonic_quality_−ε1/ε2_at_633_nm": 2.2, "colour_CIELAB": {"L*": 94, "a*": 0, "b*": 1, "C*": 1}, "sunlight_absorbed_by_an_opaque_piece_percent": 15, "daylight_through_a_10_nm_film_percent": 29, "width_of_hyperbolic_range_eV": 0.0, "absorption_of_a_small_sphere_in_water_um2_per_um3": {"400 to 700 nm": 11, "700 to 1350 nm": 1.9}, "mean_interband_ε2_from_800_to_2500_nm": 44}, "ground_state": {"method": "r²SCAN", "program": "dft", "energy_above_hull_meV_per_atom": 29, "magnetic_order": "none"}, "notes_on_the_results": {"notes": ["The free electrons' plasma energy is 7.23 eV (7.3 along b, 7.2 at 24° from a and 7.1 at 42° from c). The mean ε₁ first rises through zero at 7.83 eV, but with an ε₂ of 2.3 that is too damped to count as a plasmon. With such a loss a zero counts only if its width is under a fifth of its energy, and this one's width is 6.71 eV. The mean ε has no plasmon up to 21 eV.", "Up to 8 eV, the mean ε₂ of the transitions between bands has a local peak of 3.4 at 5.0 eV. It is already over 1 at 0.3 eV, the lowest energy that is looked at, so no onset is given.", "Between 0.5 and 5 eV, a small sphere of it in water absorbs with its most prominent peak at 3.70 eV, where its cross-section for each volume is 185 μm² per μm³ and ε is −3.9 + 2.0i for the polarisation that absorbs most. The sphere's plasmon needs ε₁ near −3.5 and a small ε₂.", "From 7.60 eV to 7.93 eV, ε₁ is negative for one polarisation and positive for another. But to count as hyperbolic it has to be larger in size than ε₂ in both, and no such range is 0.05 eV wide. Within that stretch it comes nearest at 7.86 eV, where ε is −0.10 + 2.2i along b and 0.10 + 2.3i at 32° from c."]}, "run_times": {"this_property": ["r²SCAN single point with independent-particle optics (12 atoms, 270 k-points, 135-point k-mesh for the optics, 160 bands, k·p interpolation between the k-points): 46 s on 16 vCPUs (AMD EPYC)."]}}